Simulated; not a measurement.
{"formula": "CaAu11Ge", "space_group": "C2/m", "property": "relaxed structure and formation energy", "method": {"name": "r²SCAN", "program": "dft", "known_error": "On alloys and other crystals with few anions or none in our tests, it missed measured formation enthalpies by 0.05 eV per atom and volumes by 1.5% on average. Its competing phases and elements may have used any of our builds. Put on one zero, their energies agreed within 0.13 meV per atom in nine of ten, but about one magnetic run in fifty ended in another state."}, "notes": ["A learned potential took the relaxation's first steps, and DFT finished it. No distortion of lower symmetry was looked for, except any that an order of spins or orbitals brings, so the crystal may be unstable against one.", "The values with spin–orbit coupling rest on a further run, with no atom moved. All the others leave it out.", "The hull is built from a list of measured and predicted phases of these elements, in the same method. Most of those were relaxed by a learned potential and then loosely by DFT, which in a few left the potential's cell as it was.", "In our tests the cohesive energies of 22 transition metals missed by 0.4 eV per atom on average, and a compound carries its elements' errors in proportion.", "The states at the Fermi level are averaged over about 0.1 eV.", "A label such as Au1 counts that element's sites, in the structure's order.", "The formation energy is relative to fcc Ca, fcc Au and diamond Ge.", "Our list of phases has no other structure of this formula, so none was compared."], "structure": {"cell": {"a": 5.479, "b": 13.406, "c": 7.008, "beta": 106}, "sites": [["Ca", "2a", 0, 0, 0], ["Au", "2c", 0, 0, 0.5], ["Au", "4e", 0.25, 0.25, 0], ["Au", "8j", 0.0698, 0.3948, 0.217], ["Au", "8j", 0.1291, 0.1795, 0.348], ["Ge", "2d", 0, 0.5, 0.5]], "relaxed_in": "r²SCAN", "before_relaxation": {"source": "a calculated one from the Alexandria database", "space_group": "C2/m", "cell": {"a": 5.463, "b": 13.534, "c": 7.184, "beta": 105.92}, "sites": [["Ca", "2a", 0, 0, 0], ["Au", "2c", 0, 0, 0.5], ["Au", "4e", 0.25, 0.25, 0], ["Au", "8j", 0.072, 0.3951, 0.2166], ["Au", "8j", 0.1307, 0.1802, 0.348], ["Ge", "2d", 0, 0.5, 0.5]]}}, "values": {"formation_energy_eV_per_atom": -0.157, "energy_above_hull_meV_per_atom": 53, "cohesive_energy_eV_per_atom": 3.51, "band_gap_eV": 0.0, "states_at_fermi_level_per_eV_per_atom": 0.29, "unenhanced_sommerfeld_coefficient_mJ_per_K2_per_mol_of_atoms": 0.69, "density_g_per_cm3": 15.3, "volume_Å3_per_atom": 19.03, "magnetic_order": "none", "formation_energy_with_spin_orbit_eV_per_atom": -0.158, "band_gap_with_spin_orbit_eV": 0.0, "states_at_fermi_level_with_spin_orbit_per_eV_per_atom": 0.3, "dimensions_of_bonding": 3, "is_polar": false, "nearest_neighbours_Å": {"Au–Ge": 2.55, "Au–Au": 2.74, "Ca–Au": 3.36}, "neighbours": {"Ca": "18 Au at 3.36 to 3.62 Å", "Au1": "2 Ge at 2.74 Å, 8 Au (4 at 2.80 and 4 at 2.98 Å) and 2 Ca at 3.50 Å", "Au2": "10 Au at 2.74 to 2.89 Å and 2 Ca at 3.62 Å [icosahedron]", "Au3": "1 Ge at 2.55 Å, 9 Au at 2.77 to 3.20 Å and 2 Ca at 3.38 and 3.44 Å", "Au4": "11 Au at 2.80 to 3.33 Å, 1 Ge at 3.14 Å and 1 Ca at 3.36 Å", "Ge": "10 Au (4 at 2.55, 2 at 2.74 and 4 at 3.14 Å)"}, "shortest_distances_of_other_pairs_Å": {"Ca–Ge": 3.81}, "lowest_mixture_of_other_formulas": [{"formula": "CaAu6", "space_group": "C2/c", "share_of_atoms": 0.538, "formation_energy_eV_per_atom": -0.388, "structure_is_from": "OQMD"}, {"formula": "Au", "share_of_atoms": 0.385}, {"formula": "Ge", "share_of_atoms": 0.077}], "energy_above_that_mixture_meV_per_atom": 53}, "notes_on_the_results": {"notes": ["The relaxed crystal is itself among the listed phases, one from Alexandria.", "No lower state came from starting with parallel spins."]}, "run_times": {"relaxation_and_ground_state": ["The learned potential PET-MAD, first guess at the structure, which DFT may not use (13 atoms): 15 s on 4 vCPUs (AMD EPYC).", "r²SCAN single point, 2 runs (13 atoms): 23 s (45 k-points, spin-polarised) and 25 s (160 k-points, light settings) on 4 vCPUs (Intel Xeon).", "r²SCAN single point, 3 runs (13 atoms): from 13 s (160 k-points, spin-polarised, light settings) to 29 s (420 k-points) on 16 vCPUs (Intel Xeon), summing to 56 s.", "r²SCAN relaxation, 2 runs (13 atoms, 5 steps): 16 s (160 k-points) and 64 s (420 k-points) on 16 vCPUs (Intel Xeon).", "r²SCAN single point with band energies (13 atoms, 192 k-points, bands at 294 k-points): 53 s on 16 vCPUs (Intel Xeon).", "r²SCAN single point with density of states (13 atoms, 80 k-points, 640-point k-mesh for the density of states): 66 s on 16 vCPUs (Intel Xeon).", "r²SCAN+SOC single point with density of states (13 atoms, 80 k-points, 640-point k-mesh for the density of states): 97 s on 16 vCPUs (Intel Xeon).", "Together these used 98 vCPU-minutes."]}}